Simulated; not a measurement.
{"series": "dissociative adsorption, as the top layers change (reaction: Si₂H₆(g) → SiH₃* + SiH₃*; crystal: Si; face: (001)-2×1; cover of the other sites: none; site: whichever two nearby dimer atoms give the lowest path)", "what_changes": "the top layers", "about": "These values are gathered from the members' own records, and the series may have further members that aren't given here. A pair of members is compared in the methods that have both. The methods disagree on it if two put it in opposite orders, each by more than any stated margin, and it's otherwise too close to tell if one is within that margin. Signs are counted likewise. A percentage is null where the mean size is within the margin. Agreement between methods doesn't show that they're right.", "quantities": [{"quantity": "the barrier from the lowest earlier minimum on the surface to the saddle, in eV", "methods_and_checks": ["Plane-wave PAW DFT on slabs in the DFT code, with no zero-point terms. A learned potential proposed the structures, r²SCAN+rVV10 converged them, and any other method is a single point on those. This sort of step missed our check against measurements. Against 3 measured activation energies of hydrides' and HCl's sticking on Si(001) and Ge(001), with zero-point terms added and the lowest of our mechanisms for each, r²SCAN+rVV10 was off by 0.33 eV on average (98% of their mean size), and too low in each. On the same structures the error was 0.26 eV (77%) in HSE06-D3(BJ), 0.21 eV (62%) in rev-vdW-DF2, 0.19 eV (57%) in RPBE. An apparent activation energy of sticking is only a rough measure of the saddle's energy from the gas. RPBE has no dispersion term, so can put a state that dispersion binds, as it does a large adsorbed molecule, far too high. The methods' agreement is therefore also counted without it."], "members": [{"member": "the crystal's own, at whichever two nearby dimer atoms give the lowest path (bare Si and bare Si)", "note": "Its value was withheld."}, {"member": "with its top layer of Ge, at whichever two nearby dimer atoms give the lowest path (bare Ge and bare Ge)", "note": "Its own record lists a doubt.", "r²SCAN+rVV10": 0.88, "HSE06-D3(BJ)": 0.94, "rev-vdW-DF2": 0.97, "RPBE": 0.89}, {"member": "with its top three layers of Ge, at whichever two nearby dimer atoms give the lowest path (bare Ge and bare Ge)", "r²SCAN+rVV10": 0.92, "HSE06-D3(BJ)": 0.97, "rev-vdW-DF2": 1.04, "RPBE": 0.98}, {"member": "with its top two layers of Ge, at whichever two nearby dimer atoms give the lowest path (bare Ge and bare Ge)", "r²SCAN+rVV10": 0.9, "HSE06-D3(BJ)": 0.96, "rev-vdW-DF2": 1.01, "RPBE": 0.95}], "agreement": {"margin": 0.03, "all methods but RPBE": {"on_each_member's_sign": {"agree": 3, "disagree": 0}, "on_each_pair's_order": {"agree": 0, "disagree": 0, "too_close_to_tell": 3}}, "all methods": {"on_each_member's_sign": {"agree": 3, "disagree": 0}, "on_each_pair's_order": {"agree": 0, "disagree": 0, "too_close_to_tell": 3}}, "HSE06-D3(BJ) against r²SCAN+rVV10": {"on_each_member's_sign": {"agree": 3, "disagree": 0}, "on_each_pair's_order": {"agree": 0, "disagree": 0, "too_close_to_tell": 3}, "mean_difference": 0.0567, "mean_absolute_difference_as_percent_of_the_mean_size": 6.3, "mean_absolute_difference_in_changes_between_members_as_percent_of_their_mean_size": null}, "rev-vdW-DF2 against r²SCAN+rVV10": {"on_each_member's_sign": {"agree": 3, "disagree": 0}, "on_each_pair's_order": {"agree": 1, "disagree": 0, "too_close_to_tell": 2}, "mean_difference": 0.107, "mean_absolute_difference_as_percent_of_the_mean_size": 11.9, "mean_absolute_difference_in_changes_between_members_as_percent_of_their_mean_size": null}, "RPBE against r²SCAN+rVV10": {"on_each_member's_sign": {"agree": 3, "disagree": 0}, "on_each_pair's_order": {"agree": 1, "disagree": 0, "too_close_to_tell": 2}, "mean_difference": 0.04, "mean_absolute_difference_as_percent_of_the_mean_size": 4.4, "mean_absolute_difference_in_changes_between_members_as_percent_of_their_mean_size": null}}}, {"quantity": "the largest rise on the whole way from the reactants to the products, any desorption included, in eV", "methods_and_checks": ["Plane-wave PAW DFT on slabs in the DFT code, with no zero-point terms. A learned potential proposed the structures, r²SCAN+rVV10 converged them, and any other method is a single point on those. This sort of step missed our check against measurements. Against 3 measured activation energies of hydrides' and HCl's sticking on Si(001) and Ge(001), with zero-point terms added and the lowest of our mechanisms for each, r²SCAN+rVV10 was off by 0.33 eV on average (98% of their mean size), and too low in each. On the same structures the error was 0.26 eV (77%) in HSE06-D3(BJ), 0.21 eV (62%) in rev-vdW-DF2, 0.19 eV (57%) in RPBE. An apparent activation energy of sticking is only a rough measure of the saddle's energy from the gas. RPBE has no dispersion term, so can put a state that dispersion binds, as it does a large adsorbed molecule, far too high. The methods' agreement is therefore also counted without it."], "members": [{"member": "the crystal's own, at whichever two nearby dimer atoms give the lowest path (bare Si and bare Si)", "note": "Its value was withheld."}, {"member": "with its top layer of Ge, at whichever two nearby dimer atoms give the lowest path (bare Ge and bare Ge)", "note": "Its own record lists a doubt.", "r²SCAN+rVV10": 0.88, "HSE06-D3(BJ)": 0.94, "rev-vdW-DF2": 0.97, "RPBE": 1.09}, {"member": "with its top three layers of Ge, at whichever two nearby dimer atoms give the lowest path (bare Ge and bare Ge)", "r²SCAN+rVV10": 0.92, "HSE06-D3(BJ)": 0.97, "rev-vdW-DF2": 1.04, "RPBE": 1.21}, {"member": "with its top two layers of Ge, at whichever two nearby dimer atoms give the lowest path (bare Ge and bare Ge)", "r²SCAN+rVV10": 0.9, "HSE06-D3(BJ)": 0.96, "rev-vdW-DF2": 1.01, "RPBE": 1.17}], "agreement": {"margin": 0.03, "all methods but RPBE": {"on_each_member's_sign": {"agree": 3, "disagree": 0}, "on_each_pair's_order": {"agree": 0, "disagree": 0, "too_close_to_tell": 3}}, "all methods": {"on_each_member's_sign": {"agree": 3, "disagree": 0}, "on_each_pair's_order": {"agree": 0, "disagree": 0, "too_close_to_tell": 3}}, "HSE06-D3(BJ) against r²SCAN+rVV10": {"on_each_member's_sign": {"agree": 3, "disagree": 0}, "on_each_pair's_order": {"agree": 0, "disagree": 0, "too_close_to_tell": 3}, "mean_difference": 0.0567, "mean_absolute_difference_as_percent_of_the_mean_size": 6.3, "mean_absolute_difference_in_changes_between_members_as_percent_of_their_mean_size": null}, "rev-vdW-DF2 against r²SCAN+rVV10": {"on_each_member's_sign": {"agree": 3, "disagree": 0}, "on_each_pair's_order": {"agree": 1, "disagree": 0, "too_close_to_tell": 2}, "mean_difference": 0.107, "mean_absolute_difference_as_percent_of_the_mean_size": 11.9, "mean_absolute_difference_in_changes_between_members_as_percent_of_their_mean_size": null}, "RPBE against r²SCAN+rVV10": {"on_each_member's_sign": {"agree": 3, "disagree": 0}, "on_each_pair's_order": {"agree": 1, "disagree": 0, "too_close_to_tell": 2}, "mean_difference": 0.257, "mean_absolute_difference_as_percent_of_the_mean_size": 28.5, "mean_absolute_difference_in_changes_between_members_as_percent_of_their_mean_size": null}}}, {"quantity": "the saddle's energy from the gas, in eV", "methods_and_checks": ["Plane-wave PAW DFT on slabs in the DFT code, with no zero-point terms. A learned potential proposed the structures, r²SCAN+rVV10 converged them, and any other method is a single point on those. This sort of step missed our check against measurements. Against 3 measured activation energies of hydrides' and HCl's sticking on Si(001) and Ge(001), with zero-point terms added and the lowest of our mechanisms for each, r²SCAN+rVV10 was off by 0.33 eV on average (98% of their mean size), and too low in each. On the same structures the error was 0.26 eV (77%) in HSE06-D3(BJ), 0.21 eV (62%) in rev-vdW-DF2, 0.19 eV (57%) in RPBE. An apparent activation energy of sticking is only a rough measure of the saddle's energy from the gas. RPBE has no dispersion term, so can put a state that dispersion binds, as it does a large adsorbed molecule, far too high. The methods' agreement is therefore also counted without it."], "members": [{"member": "the crystal's own, at whichever two nearby dimer atoms give the lowest path (bare Si and bare Si)", "note": "Its value was withheld."}, {"member": "with its top layer of Ge, at whichever two nearby dimer atoms give the lowest path (bare Ge and bare Ge)", "note": "Its own record lists a doubt.", "r²SCAN+rVV10": 0.32, "HSE06-D3(BJ)": 0.19, "rev-vdW-DF2": 0.46, "RPBE": 1.09}, {"member": "with its top three layers of Ge, at whichever two nearby dimer atoms give the lowest path (bare Ge and bare Ge)", "r²SCAN+rVV10": 0.37, "HSE06-D3(BJ)": 0.23, "rev-vdW-DF2": 0.58, "RPBE": 1.21}, {"member": "with its top two layers of Ge, at whichever two nearby dimer atoms give the lowest path (bare Ge and bare Ge)", "r²SCAN+rVV10": 0.35, "HSE06-D3(BJ)": 0.22, "rev-vdW-DF2": 0.54, "RPBE": 1.17}], "agreement": {"margin": 0.03, "all methods but RPBE": {"on_each_member's_sign": {"agree": 3, "disagree": 0}, "on_each_pair's_order": {"agree": 1, "disagree": 0, "too_close_to_tell": 2}}, "all methods": {"on_each_member's_sign": {"agree": 3, "disagree": 0}, "on_each_pair's_order": {"agree": 1, "disagree": 0, "too_close_to_tell": 2}}, "HSE06-D3(BJ) against r²SCAN+rVV10": {"on_each_member's_sign": {"agree": 3, "disagree": 0}, "on_each_pair's_order": {"agree": 1, "disagree": 0, "too_close_to_tell": 2}, "mean_difference": -0.133, "mean_absolute_difference_as_percent_of_the_mean_size": 38.5, "mean_absolute_difference_in_changes_between_members_as_percent_of_their_mean_size": 20.0}, "rev-vdW-DF2 against r²SCAN+rVV10": {"on_each_member's_sign": {"agree": 3, "disagree": 0}, "on_each_pair's_order": {"agree": 1, "disagree": 0, "too_close_to_tell": 2}, "mean_difference": 0.18, "mean_absolute_difference_as_percent_of_the_mean_size": 51.9, "mean_absolute_difference_in_changes_between_members_as_percent_of_their_mean_size": 140.0}, "RPBE against r²SCAN+rVV10": {"on_each_member's_sign": {"agree": 3, "disagree": 0}, "on_each_pair's_order": {"agree": 1, "disagree": 0, "too_close_to_tell": 2}, "mean_difference": 0.81, "mean_absolute_difference_as_percent_of_the_mean_size": 233.7, "mean_absolute_difference_in_changes_between_members_as_percent_of_their_mean_size": 140.0}}}, {"quantity": "the adsorption energy, in eV", "methods_and_checks": ["Plane-wave PAW DFT on slabs in the DFT code, with no zero-point terms. A learned potential proposed the structures, r²SCAN+rVV10 converged them, and any other method is a single point on those. This sort of step missed our check against measurements. Against 3 measured activation energies of hydrides' and HCl's sticking on Si(001) and Ge(001), with zero-point terms added and the lowest of our mechanisms for each, r²SCAN+rVV10 was off by 0.33 eV on average (98% of their mean size), and too low in each. On the same structures the error was 0.26 eV (77%) in HSE06-D3(BJ), 0.21 eV (62%) in rev-vdW-DF2, 0.19 eV (57%) in RPBE. An apparent activation energy of sticking is only a rough measure of the saddle's energy from the gas. RPBE has no dispersion term, so can put a state that dispersion binds, as it does a large adsorbed molecule, far too high. The methods' agreement is therefore also counted without it."], "members": [{"member": "the crystal's own, at whichever two nearby dimer atoms give the lowest path (bare Si and bare Si)", "note": "Its own record lists a doubt.", "r²SCAN+rVV10": -0.63, "HSE06-D3(BJ)": -0.83, "rev-vdW-DF2": -0.6, "RPBE": 0.14}, {"member": "with its top layer of Ge, at whichever two nearby dimer atoms give the lowest path (bare Ge and bare Ge)", "note": "Its own record lists a doubt.", "r²SCAN+rVV10": -0.57, "HSE06-D3(BJ)": -0.75, "rev-vdW-DF2": -0.51, "RPBE": 0.2}, {"member": "with its top three layers of Ge, at whichever two nearby dimer atoms give the lowest path (bare Ge and bare Ge)", "r²SCAN+rVV10": -0.55, "HSE06-D3(BJ)": -0.74, "rev-vdW-DF2": -0.46, "RPBE": 0.23}, {"member": "with its top two layers of Ge, at whichever two nearby dimer atoms give the lowest path (bare Ge and bare Ge)", "r²SCAN+rVV10": -0.55, "HSE06-D3(BJ)": -0.74, "rev-vdW-DF2": -0.48, "RPBE": 0.22}], "agreement": {"margin": 0.03, "all methods but RPBE": {"on_each_member's_sign": {"agree": 4, "disagree": 0}, "on_each_pair's_order": {"agree": 3, "disagree": 0, "too_close_to_tell": 3}}, "all methods": {"on_each_member's_sign": {"agree": 0, "disagree": 4}, "on_each_pair's_order": {"agree": 3, "disagree": 0, "too_close_to_tell": 3}}, "HSE06-D3(BJ) against r²SCAN+rVV10": {"on_each_member's_sign": {"agree": 4, "disagree": 0}, "on_each_pair's_order": {"agree": 3, "disagree": 0, "too_close_to_tell": 3}, "mean_difference": -0.19, "mean_absolute_difference_as_percent_of_the_mean_size": 33.0, "mean_absolute_difference_in_changes_between_members_as_percent_of_their_mean_size": 23.1}, "rev-vdW-DF2 against r²SCAN+rVV10": {"on_each_member's_sign": {"agree": 4, "disagree": 0}, "on_each_pair's_order": {"agree": 3, "disagree": 0, "too_close_to_tell": 3}, "mean_difference": 0.0625, "mean_absolute_difference_as_percent_of_the_mean_size": 10.9, "mean_absolute_difference_in_changes_between_members_as_percent_of_their_mean_size": 73.1}, "RPBE against r²SCAN+rVV10": {"on_each_member's_sign": {"agree": 0, "disagree": 4}, "on_each_pair's_order": {"agree": 3, "disagree": 0, "too_close_to_tell": 3}, "mean_difference": 0.772, "mean_absolute_difference_as_percent_of_the_mean_size": 134.3, "mean_absolute_difference_in_changes_between_members_as_percent_of_their_mean_size": 11.5}}}, {"quantity": "the reaction energy, in eV", "methods_and_checks": ["Plane-wave PAW DFT on slabs in the DFT code, with no zero-point terms. A learned potential proposed the structures, r²SCAN+rVV10 converged them, and any other method is a single point on those. This sort of step missed our check against measurements. Against 3 measured activation energies of hydrides' and HCl's sticking on Si(001) and Ge(001), with zero-point terms added and the lowest of our mechanisms for each, r²SCAN+rVV10 was off by 0.33 eV on average (98% of their mean size), and too low in each. On the same structures the error was 0.26 eV (77%) in HSE06-D3(BJ), 0.21 eV (62%) in rev-vdW-DF2, 0.19 eV (57%) in RPBE. An apparent activation energy of sticking is only a rough measure of the saddle's energy from the gas. RPBE has no dispersion term, so can put a state that dispersion binds, as it does a large adsorbed molecule, far too high. The methods' agreement is therefore also counted without it."], "members": [{"member": "the crystal's own, at whichever two nearby dimer atoms give the lowest path (bare Si and bare Si)", "note": "Its own record lists a doubt.", "r²SCAN+rVV10": -2.56, "HSE06-D3(BJ)": -2.72, "rev-vdW-DF2": -2.36, "RPBE": -1.76}, {"member": "with its top layer of Ge, at whichever two nearby dimer atoms give the lowest path (bare Ge and bare Ge)", "note": "Its own record lists a doubt.", "r²SCAN+rVV10": -2.01, "HSE06-D3(BJ)": -2.18, "rev-vdW-DF2": -1.72, "RPBE": -1.09}, {"member": "with its top three layers of Ge, at whichever two nearby dimer atoms give the lowest path (bare Ge and bare Ge)", "r²SCAN+rVV10": -1.95, "HSE06-D3(BJ)": -2.12, "rev-vdW-DF2": -1.58, "RPBE": -0.96}, {"member": "with its top two layers of Ge, at whichever two nearby dimer atoms give the lowest path (bare Ge and bare Ge)", "r²SCAN+rVV10": -1.95, "HSE06-D3(BJ)": -2.12, "rev-vdW-DF2": -1.6, "RPBE": -0.98}], "agreement": {"margin": 0.03, "all methods but RPBE": {"on_each_member's_sign": {"agree": 4, "disagree": 0}, "on_each_pair's_order": {"agree": 5, "disagree": 0, "too_close_to_tell": 1}}, "all methods": {"on_each_member's_sign": {"agree": 4, "disagree": 0}, "on_each_pair's_order": {"agree": 5, "disagree": 0, "too_close_to_tell": 1}}, "HSE06-D3(BJ) against r²SCAN+rVV10": {"on_each_member's_sign": {"agree": 4, "disagree": 0}, "on_each_pair's_order": {"agree": 5, "disagree": 0, "too_close_to_tell": 1}, "mean_difference": -0.168, "mean_absolute_difference_as_percent_of_the_mean_size": 7.9, "mean_absolute_difference_in_changes_between_members_as_percent_of_their_mean_size": 1.6}, "rev-vdW-DF2 against r²SCAN+rVV10": {"on_each_member's_sign": {"agree": 4, "disagree": 0}, "on_each_pair's_order": {"agree": 5, "disagree": 0, "too_close_to_tell": 1}, "mean_difference": 0.302, "mean_absolute_difference_as_percent_of_the_mean_size": 14.3, "mean_absolute_difference_in_changes_between_members_as_percent_of_their_mean_size": 30.2}, "RPBE against r²SCAN+rVV10": {"on_each_member's_sign": {"agree": 4, "disagree": 0}, "on_each_pair's_order": {"agree": 5, "disagree": 0, "too_close_to_tell": 1}, "mean_difference": 0.92, "mean_absolute_difference_as_percent_of_the_mean_size": 43.4, "mean_absolute_difference_in_changes_between_members_as_percent_of_their_mean_size": 32.8}}}]}